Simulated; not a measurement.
{"formula": "C10H10F2S2", "space_group": "P-1", "property": "refractive index and optical absorption", "method": {"name": "r²SCAN+rVV10 by independent particles, moved to HSE06's gap, without excitons, local fields, phonons or spin–orbit coupling", "program": "dft", "known_error": "In our tests on three crystals of molecules or rare-gas atoms the refractive index was 6 to 9% too high, partly because their relaxed cells are denser than the measured ones."}, "notes": ["Local fields, which are strong in a molecule or a molecular ion, would lower the index most along its bonds, and can halve the birefringence.", "The onsets rest on HSE06's gap, which is too narrow in such crystals, and leave out excitons, which lower a real edge and so take back much of that error, or reverse it. In our two tests, that gap lay 0.3 and 0.4 eV above the measured edge of absorption.", "Coordinates of k are in the reciprocal axes of the conventional cell.", "The remaining notes are on the crystal's structure and ground state.", "In a crystal of molecules, the gap in r²SCAN+rVV10 was typically 35 to 45% narrower than by G₀W₀ in our tests."], "values": {"refractive_index_at_long_wavelengths": 1.79, "electronic_permittivity": 3.19, "refractive_index_at_589_nm": 1.82, "refractive_index_at_589_nm_by_polarisation": {"at 52° from b": 1.71, "at 37° from a": 1.83, "at 40° from b": 1.92}, "birefringence_at_long_wavelengths": 0.196, "birefringence_at_589_nm": 0.213, "abbe_number": 28, "onset_of_direct_absorption_at_1_per_μm_eV": 4.42, "onset_above_band_gap_eV": 0.22, "onset_of_direct_absorption_at_10_per_μm_eV": 5.13, "direct_absorption_at_589_nm_per_μm": 0, "efficiency_of_an_ideal_solar_cell_0.5_μm_thick_by_direct_absorption_percent": 0.0}, "structure": {"cell": {"a": 5.18, "b": 7.567, "c": 12.797, "alpha": 83.03, "beta": 84.33, "gamma": 75.15}, "sites": [["C", "2i", 0.0286, 0.4367, 0.2063], ["C", "2i", 0.0157, 0.4229, 0.7168], ["C", "2i", 0.0219, 0.0779, 0.6712], ["C", "2i", 0.1325, 0.1702, 0.0617], ["C", "2i", 0.1041, 0.6923, 0.9403], ["C", "2i", 0.1504, 0.5636, 0.8681], ["C", "2i", 0.2617, 0.2949, 0.204], ["C", "2i", 0.2517, 0.2755, 0.5362], ["C", "2i", 0.2527, 0.0841, 0.5888], ["C", "2i", 0.318, 0.1615, 0.1347], ["H", "2i", 0.0288, 0.9363, 0.7027], ["H", "2i", 0.0619, 0.3379, 0.4999], ["H", "2i", 0.1567, 0.5451, 0.3311], ["H", "2i", 0.1716, 0.8628, 0.3627], ["H", "2i", 0.1734, 0.0687, 0.0055], ["H", "2i", 0.2501, 0.682, 0.9973], ["H", "2i", 0.2368, -0.0008, 0.5271], ["H", "2i", 0.4125, 0.2711, 0.4739], ["H", "2i", 0.4425, 0.0215, 0.6242], ["H", "2i", 0.4998, 0.0523, 0.1404], ["S", "2i", 0.0274, 0.1959, 0.7857], ["S", "2i", 0.3077, 0.4302, 0.6246], ["F", "2i", 0.3793, 0.4308, 0.8702], ["F", "2i", 0.4422, 0.2861, 0.275]], "relaxed_in": "r²SCAN+rVV10", "starting_structure": "a measured one from the Crystallography Open Database"}, "ground_state": {"method": "r²SCAN+rVV10", "program": "dft", "energy_above_hull_meV_per_atom": 178, "magnetic_order": "none"}, "notes_on_the_results": {"notes": ["Every transition is moved up by 0.86 eV, which makes the least direct gap 4.21 eV, as in HSE06. That is also its band gap.", "The transition across r²SCAN+rVV10's least direct gap, at the zone-boundary point k = (0.5, 0.5, 0.5), is weak: its Kane energy 2|p|²/m is 0.07 eV, as a mean over polarisations. The first transition at that point whose mean Kane energy is 1 eV or more lies 0.93 eV higher.", "Some polarisation reaches 1 per μm at 4.22 eV, and at 4.71 eV all of them do, a spread of 0.49 eV. The first polarisation lies at 31° from b and the last at 38° from a, 85° apart.", "Up to 11 eV, the mean ε₂, smoothed by 0.1 eV, has peaks of 4.8 at 6.1 eV and 2.8 at 9.2 eV.", "The remaining notes are on the crystal's structure and ground state.", "Its volume ends 8% smaller than in the measured structure from which it began. The calculation leaves out thermal and zero-point expansion."]}, "run_times": {"this_property": ["HSE06 single point with band energies (48 atoms, 16 k-points, bands at 4 k-points): 28 s on 16 vCPUs (AMD EPYC).", "r²SCAN+rVV10 single point with independent-particle optics (48 atoms, 40 k-points, 20-point k-mesh for the optics, 193 bands, k·p interpolation between the k-points): 37 s on 16 vCPUs (AMD EPYC).", "r²SCAN+rVV10 single point with independent-particle optics (48 atoms, 40 k-points, 1 k-point for the optics, 68 empty bands): 23 s on 16 vCPUs (AMD EPYC).", "Together these used 23 vCPU-minutes."]}}